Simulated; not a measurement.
{"formula": "TeSe2O6", "space_group": "R3", "property": "band gap", "method": {"name": "HSE06, without phonons or spin–orbit coupling, but for the values that name the coupling", "program": "dft", "known_error": "In our tests on 150 semiconductors to which it gave 1 to 4 eV, HSE06 missed the measured gap by 0.3 eV on average, and was up to about 1 eV too narrow in ionic ones."}, "notes": ["HSE06's band edges were sought on its k-mesh, at points where the ground state's bands lie at or near their edges, and where its own levels pointed to a narrower gap. So a place that symmetry doesn't fix is usually taken from those bands, and is only rough.", "The change that spin–orbit coupling makes to the gap is from HSE06 made self-consistent with it.", "In our tests on 16 gaps under 4 eV, HSE06 with the coupling was 0.2 eV narrower than measured on average, and it can be 1 eV narrower in an ionic crystal.", "Coordinates of k are in the reciprocal axes of the conventional cell."], "structure": {"cell": {"a": 5.047, "c": 18.81}, "sites": [["Te", "3a", 0, 0, 0], ["Se", "3a", 0, 0, 0.2242], ["Se", "3a", 0, 0, 0.4431], ["O", "9b", 0.0334, 0.6808, 0.9293], ["O", "9b", 0.0342, 0.3524, 0.0712]], "relaxed_in": "r²SCAN+rVV10", "starting_structure": "a calculated one from the Alexandria database"}, "values": {"band_gap_eV": 2.27, "gap_type": "indirect, but nearly direct", "valence_top_at": "Γ", "conduction_bottom_at": "near k = (0, 0, 0.27)", "least_direct_gap_eV": 2.28, "least_direct_gap_at": "near k = (0, 0, 0.14)", "band_gap_with_spin_orbit_eV": 1.96, "least_direct_gap_with_spin_orbit_eV": 1.97}, "ground_state": {"method": "r²SCAN+rVV10", "program": "dft", "energy_above_hull_meV_per_atom": 113, "band_gap_eV": 1.61, "band_gap_with_spin_orbit_eV": 1.33, "magnetic_order": "none"}, "notes_on_the_results": {"notes": ["At their nearest, the two edges' k-points lie 0.09 Å⁻¹ apart.", "The remaining notes are on the crystal's structure and ground state.", "Another structure of this formula, one from OQMD in space group P2_1/c, whose strongest bonds, judged by their lengths, form a three-dimensional network, lies 34 meV per atom below the crystal."]}, "run_times": {"this_property": ["HSE06 single point with band energies, 2 runs (9 atoms): 12 s (32 k-points, bands at 2 k-points) and 23 s (81 k-points, bands at 4 k-points) on 16 vCPUs (AMD EPYC).", "HSE06+SOC single point with band energies (9 atoms, 32 k-points, bands at 2 k-points): 88 s on 16 vCPUs (AMD EPYC).", "Together these used 33 vCPU-minutes."]}}